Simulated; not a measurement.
{"formula": "CdSb", "space_group": "Pbca", "property": "a calculation that gave no result", "of": "the electronic and static permittivities, Born charges and optical vibrations at Γ", "method": {"name": "the dielectric response, starting from the crystal as relaxed in HSE06+D3", "program": "our DFT code", "in_general": "Perturbation theory gives the electronic permittivity and Born charges, without dispersion corrections. Where it can't take the ground state's functional, the crystal is relaxed in another. Harmonic vibrations give the ions' part. Against measurements, r²SCAN's electronic permittivity was typically 5% off (HSE06's 2%), at worst 31% high or 66% low, and the top frequency 3%. Across 120 crystals, r²SCAN's static permittivity was typically 4% off below 20, and 21% above. Our DFT code gives the electrons' response and force constants. A repeat uses VASP. Our own scripts take slopes where VASP gives only forces or Berry phases, impose symmetry and sum rules, find the modes, and apply Gonze and Lee's formulas."}, "notes": ["Its times may leave out other runs that it had begun."], "structure": {"cell": {"a": 6.369, "b": 8.198, "c": 8.46}, "sites": [["Cd", "8c", 0.0469, 0.1226, 0.134], ["Sb", "8c", 0.1409, 0.5737, 0.896]], "relaxed_in": "HSE06+D3", "starting_structure": "a measured one from the Crystallography Open Database"}, "notes_on_the_results": {"notes": ["It was stopped before it finished."]}, "run_times": {"this_calculation": ["Our DFT code, HSE06+D3 DFPT Γ-point phonons with their ground state (16 atoms, 12 k-points): 16 min on 16 vCPUs (AMD EPYC).", "Our DFT code, r²SCAN DFPT Γ-point phonons with their ground state, 2 runs (16 atoms): 81 s (12 k-points) and 8.6 min (96 k-points) on 16 vCPUs (AMD EPYC).", "Our DFT code, HSE06 single point (16 atoms, 24 k-points): 4.8 min on 16 vCPUs (Intel Xeon).", "Our DFT code, HSE06 DFPT permittivity and Born charges with their ground state, unfinished (16 atoms, 24 k-points): 5.0 h on 16 vCPUs (AMD EPYC).", "Together these used 88 vCPU-hours."]}}